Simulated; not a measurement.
{"formula": "Al4(P2S6)3", "space_group": "C2", "property": "point defect", "of": {"defect": "Se on S's site", "site": ["S", "4c", 0.0784, 0.1773, 0.2327]}, "method": {"name": "r²SCAN+rVV10 supercell at one k-point, searched from several starting structures in PBEsol, corrected for its size, and set against HSE06's band edges", "program": "VASP 6.6.1, with our DFT code for the band edges and the permittivity, and pydefect 0.10.1 for the correction", "known_error": "This sort of defect wasn't checked systematically, but donors' levels deeper than 0.1 eV were 0.4 eV from measured ones on average, and anion vacancies' 0.6 eV; formation energies were 0.5 eV off for Schottky and Frenkel pairs, nearly all in halides, and a like calculation of neutral oxygen vacancies was 0.8 eV off."}, "notes": ["An electron that might trap itself beside it wasn't sought. Only the nearest neighbours are listed, so longer bonds may be left out. HSE06 often makes so wide a gap too narrow, by a few tenths of an eV or, in the widest, by over 2 eV, so levels may lie further from one edge or both than is given, and one just inside the true gap may be missed. The edges' error also passes into the formation energies of charged states, and of those with a shallow or localised carrier.", "The remaining notes are on the crystal's structure and ground state.", "The gap in r²SCAN+rVV10 is typically 20 to 30% too narrow, by our tests."], "caution": "Some of these results are doubtful; see the notes after them.", "structure": {"cell": {"a": 17.579, "b": 10.152, "c": 6.72, "beta": 106.93}, "sites": [["Al", "2a", 0, 0, 0], ["Al", "2a", 0, 0.3489, 0], ["Al", "4c", 0.1741, 0.5222, 0.0011], ["P", "4c", 0.015, 0.6827, 0.1686], ["P", "4c", 0.1462, 0.1757, 0.8327], ["P", "4c", 0.1881, 0.1874, 0.1693], ["S", "4c", 0.08, 0.8466, 0.2535], ["S", "4c", 0.0773, 0.0158, 0.7556], ["S", "4c", 0.0784, 0.1773, 0.2327], ["S", "4c", 0.0853, 0.5127, 0.2326], ["S", "4c", 0.087, 0.6712, 0.7557], ["S", "4c", 0.0859, 0.3555, 0.7675], ["S", "4c", 0.246, 0.3584, 0.2469], ["S", "4c", 0.2467, 0.1782, 0.7478], ["S", "4c", 0.2485, 0.5214, 0.7483]], "relaxed_in": "r²SCAN+rVV10", "starting_structure": "a calculated one from the Materials Project"}, "values": {"host_band_gap_eV": 3.21, "stable_charges": [0], "further_charges_may_be_stable": true, "transition_levels": [], "formation_energy_with_fermi_level_at_valence_band_top_eV": {"0": 0.02}, "formation_energy_with_fermi_level_in_mid_gap_eV": 0.02, "growth_for_these_energies": {"favours_the_defect": "most", "chemical_potentials_from_elements_at_0_K_eV": {"Se": -0.01, "S": -0.35}, "in_equilibrium_with": ["solid Al₂S₃ from the Materials Project", "solid P₂Se₃ (structure by analogy)", "solid AlPSe₄ (structure by analogy)"]}}, "ground_state": {"method": "r²SCAN+rVV10", "program": "our DFT code", "energy_above_hull_meV_per_atom": 0, "magnetic_order": "none"}, "notes_on_the_results": {"notes": ["Charges from +2 to −2 were calculated, in a supercell of 56 atoms whose images lie 10.2 Å apart. There, at one mean-value k-point, away from Γ, VASP relaxed 18 defect structures with PBEsol, and then, with r²SCAN+rVV10, the best at each charge that the defect held. A relaxation stops, often at its first step in the second functional, once it is predicted to gain under 4 meV more in the first or 8 meV in the second, and that gain is counted. One that runs out of steps may have up to 50 meV left. The size correction (after Kumagai and Oba) uses a static permittivity of 4.6 to 11.2 by axis. Of three sites it is on the one that is lowest at a charge of 0, by 0.00 and 0.04 eV in PBEsol. Its other charges were started only there, and on another site its levels may differ. Of the nine sites that S has, only three were calculated.", "Aligned by the mean electrostatic potential, HSE06's valence-band top lies 0.43 eV below r²SCAN+rVV10's, and its conduction-band bottom 0.21 eV above r²SCAN+rVV10's, whose gap is 2.57 eV with the supercell's settings. Unless it is said below, a deep level stays put while those edges move, so its depth changes by that edge's shift.", "At a charge of 0, it has 1 P at 2.24 Å and 2 Al at 2.59 to 2.61 Å, where S had 1 P at 2.10 Å and 2 Al at 2.47 to 2.52 Å. At a charge of −2, it has 1 P at 2.23 Å and 2 Al at 2.60 Å, where S had 1 P at 2.10 Å and 2 Al at 2.47 to 2.52 Å.", "The following capture's numbers are only for information, and aren't settled, since the energy of one of its two charges isn't. At a charge of −2 the defect can capture a hole from the valence-band top, which frees 2.86 eV. The atoms then move, by 8.4 amu^½ Å in mass-weighted distance, and give 0.57 eV to phonons, so the emission peaks at 2.29 eV. Of that relaxation, 0.03 eV is the correction for the cell's size, mostly for the ions' polarisation beyond it. The motion and its forces are only those within the cell. By the forces that set off that motion, the phonons' mean energy is 37 meV, and so the Huang–Rhys factor is 15. That makes the band 0.34 eV wide at half its height in the cold, and 0.44 eV at 300 K. The two states' parabolas cross 2.3 eV up, which is the classical barrier to capture without light. Any error in HSE06's gap passes into these energies. This capture is at the level (−1/−2), 2.86 eV above the valence-band top and 0.34 eV below the conduction-band bottom. That isn't among the levels above, since the state at a charge of −1 misses being stable by 0.07 eV where it comes nearest. In that state, with one unpaired electron and 70% of the atoms' spin on one P, one Se and one S, it has 2 Al at 2.44 to 2.51 Å and 1 P at 2.44 Å, where S had 1 P at 2.10 Å and 2 Al at 2.47 to 2.52 Å, and lies 0.3 Å off the site.", "At a charge of −2, but for the move of the conduction-band bottom to HSE06's, electrons are bound hardly more deeply than in the perfect crystal, if at all, and may lie on the host. So that charge isn't counted. Whether a charge more negative than 0 is stable isn't known, since that turns on an energy that this method can't give.", "These numbers aren't settled, and are only for information. With the Fermi level at the valence-band top, the formation energy came out at 3.03 eV at a charge of −1 and 5.89 eV at −2. Counted from the valence-band top, the runs put the level (0/−2) at 2.94 eV."]}, "run_times": {"this_property": ["Our DFT code, r²SCAN single point (28 atoms, 24 k-points): 21 s on 4 vCPUs (AMD EPYC).", "Our DFT code, r²SCAN single point (28 atoms, 60 k-points): 12 s on 16 vCPUs (AMD EPYC).", "Our DFT code, r²SCAN single point with band energies, 3 runs (28 atoms): from 12 s (24 k-points, bands at 17 k-points) to 31 s (24 k-points, bands at 67 k-points) on 16 vCPUs (AMD EPYC), summing to 55 s.", "Our DFT code, HSE06 single point with band energies (28 atoms, 30 k-points, bands at 3 k-points): 3.5 min on 32 vCPUs (AMD EPYC).", "Our DFT code, r²SCAN DFPT Γ-point phonons, permittivity and Born charges with their ground state (28 atoms, 32 k-points, further k-points of its own for the field's response): 3.2 min on 16 vCPUs (AMD EPYC).", "pydefect, finite-size charge corrections, 17 runs: 1 to 2 s each on 4 vCPUs (AMD EPYC), summing to 31 s.", "Its runs, timed or not, include those on the perfect crystal, and any on an element, but not those behind its hull of competing phases."]}}